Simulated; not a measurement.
{"formula": "Bi2Ge3O9", "space_group": "P6_3/m", "property": "quasiparticle band gap", "method": {"name": "G₀W₀ from r²SCAN, without phonons or spin–orbit coupling, but for the values that name the coupling", "program": "dft", "known_error": "In our tests on nine simple compounds of Tl, Pb or Bi, G₀W₀ from r²SCAN was 0.3 eV too wide on average with spin–orbit coupling."}, "notes": ["For the gap with spin–orbit coupling, each band edge is moved as the coupling moves it in r²SCAN.", "Excitons absorb light below this gap: by some tens of meV in a covalent semiconductor, by up to several tenths of an eV in an oxide, and by 1 to 4 eV where molecular ions or separate groups, such as NO₂⁻ or VO₄³⁻, hold them.", "The DFT code gives the quasiparticle levels, and our own scripts extrapolate them in plane waves and k-points and interpolate them onto a denser mesh of k-points."], "values": {"band_gap_eV": 5.36, "gap_type": "direct", "valence_top_at": "Γ", "conduction_bottom_at": "Γ", "least_direct_gap_eV": 5.36, "numerical_error_eV": 0.07, "quasiparticle_weight_at_valence_top": 0.78, "quasiparticle_weight_at_conduction_bottom": 0.83, "gap_between_the_same_states_in_r²SCAN_eV": 3.71, "gap_between_the_same_states_with_bare_exchange_eV": 11.8, "band_gap_with_spin_orbit_eV": 5.2, "least_direct_gap_with_spin_orbit_eV": 5.2}, "structure": {"cell": {"a": 7.001, "c": 9.904}, "sites": [["Bi", "4f", "1/3", "2/3", 0.0265], ["Ge", "6h", 0.2915, 0.0745, 0.25], ["O", "6h", 0.0662, 0.7999, 0.25], ["O", "12i", 0.0787, 0.6507, 0.603]], "relaxed_in": "r²SCAN", "starting_structure": "a measured one from the Crystallography Open Database"}, "ground_state": {"method": "r²SCAN", "program": "dft", "energy_above_hull_meV_per_atom": 21, "band_gap_eV": 3.71, "band_gap_with_spin_orbit_eV": 3.56, "magnetic_order": "none"}, "notes_on_the_results": {"notes": ["On 18 k-points, with the screening and the empty bands cut off at 100 eV, G₀W₀'s gap is an unconverged 5.03 eV. Extrapolating the mesh, from 8 and 18 points, changes that by −0.01 eV. Extrapolating the basis, by runs with harder PAW files and cutoffs of up to 260 eV on a coarser mesh, and by a remainder that is fitted to higher cutoffs in small cells, changes it by +0.33 eV. The numerical error is about ±0.07 eV, mostly from the basis."]}, "run_times": {"this_property": ["G₀W₀@r²SCAN quasiparticle energies with their ground state, 3 runs (28 atoms): from 36 s (18 k-points, 1,081 bands, 100 eV screening cutoff) to 52 s (4 k-points, 2,165 bands, 165 eV screening cutoff) on 16 vCPUs, summing to 2.2 min.", "G₀W₀@r²SCAN quasiparticle energies with their ground state, 2 runs (28 atoms, 4 k-points): 77 s (1,081 bands, 100 eV screening cutoff) and 2.2 min (1,169 bands, 105 eV screening cutoff) on 4 vCPUs (Intel Xeon).", "G₀W₀@r²SCAN quasiparticle energies with their ground state (28 atoms, 4 k-points, 4,144 bands, 260 eV screening cutoff): 86 s on 60 vCPUs (AMD EPYC).", "r²SCAN single point with band energies (28 atoms, 48 k-points, bands at 4 k-points): 15 s on 4 vCPUs (Intel Xeon 6975P-C).", "r²SCAN+SOC single point with band energies (28 atoms, 48 k-points, with a search for the band edges over many further k-points): 18 s on 16 vCPUs (AMD EPYC).", "Together these used 2.4 vCPU-hours."]}}